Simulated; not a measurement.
{"series": "Selective deposition: a molecule's loss from a layer of Hacac [acetylacetone (enol)] on each surface, by H₂ [hydrogen]", "what_changes": "the surface", "about": "These values are gathered from the members' own records, and the series may have further members that aren't given here. A pair of members is compared in the methods that have both. The methods disagree on it if two put it in opposite orders, each by more than any stated margin, and it's otherwise too close to tell if one is within that margin. Signs are counted likewise. A percentage is null where the mean size is within the margin. Agreement between methods doesn't show that they're right.", "quantities": [{"quantity": "the energy of the fastest reaction's top, from the reactants, in eV", "methods_and_checks": ["Each member is the first loss from one small, full layer, of a molecule from its better-held half (or of the nearest pairs, for a disulfide). A molecule's going back as it came is left out of the losses by heat. Which sorts were searched depends on what lies near those molecules, such as a proton of the face's, so a difference between members may be their packings' doing. A lower path, or another reaction altogether, may exist. Plane-wave PAW DFT on slabs in the DFT code. Learned potentials proposed the structures, r²SCAN+rVV10 converged them, and any other method is a single point on those. Energies have no zero-point terms. The fastest of the searched reactions is taken for each member, by transition-state theory at 250 °C and 10 Pa, so its sort can change along the series. No rate can exceed the gas's collisions with a site. A star marks what is bound to the surface, and an amorphous face is one small patch, whose sites may not be typical. A product can fall back until its by-product leaves, or until a further step uses it up, which is assumed to take a second. An H atom that splits off an arriving molecule on a metal is assumed not to return. This method's transition states missed our check against measurements: r²SCAN+rVV10 put 18 of 19, mostly of small molecules on silicon and metals, lower against the gas than experiments do, and was off by 0.38 eV on average (76% of their mean size, or 3.7 decades in a rate at 250 °C), and rev-vdW-DF2 by 0.30 eV (59%). A second check judged r²SCAN+rVV10's mean errors by pass marks that we fixed beforehand. Its measurements are mostly of small molecules, and its desorptions mostly of weakly bound ones, near 200 K. The 55 free-energy barriers to desorption from metals were 22% off, mostly too high, which passes, but is no better than guessing one value for all (rev-vdW-DF2 was 30% off, mostly too low, and misses). Without Au and Ag r²SCAN+rVV10's error is 32%, which would miss. The 31 on bare oxides and graphite were 18% off, which passes (rev-vdW-DF2 was 29% off, and misses). The 20 prefactors of desorption were 1.5 decades off, mostly too high, which only just passes, but is no better than guessing one value for all. The 16 free-energy barriers to a first reaction on metals were 26% off, mostly too low, which misses (rev-vdW-DF2 was 26% off, mostly too low, and misses). The 14 free-energy barriers to a layer's decomposition on metals were 51% off, mostly too high, which misses, and is no better than guessing one value for all (rev-vdW-DF2 was 50% off, and misses). The worst was four times too high, in a perfect layer that left its fragments no free site, and 3 more layers gave no value. The 10 chances that a precursor reacts at a collision were 4.2 decades off, too high in 8, which misses, and is no better than guessing one value for all (rev-vdW-DF2 was 4.0 decades off, too high in 8, and misses). About half of those references are our estimates from the dose that saturates a face, whereas the calculation is for its best site. The 12 chances that H₂ or CH₄ reacts at a collision with a metal were 1.6 decades off, too high in 12, which passes (rev-vdW-DF2 was 1.0 decades off, too high in 10, and passes). The 43 full layers' densities were 27% off, which misses. On metals the outcome was right for 42 of 43 molecules that react on heating, and 18 of 27 that leave whole, which misses. Another 5 of its slowest cases hadn't ended. No rate was checked for a precursor of Mo, Ru or Hf, on a native oxide, or for any precursor on a layer. These are calculated steps on ideal slabs, and no forecast of whether or where a film grows, even where the methods agree. A rule that we built on such steps called 22 of 50 published cases of selective deposition rightly (44%), where always saying “no selectivity” gets 25."], "members": [{"member": "Cu₂O(100) with 5.6 bridging OH per nm² (a model of copper's native oxide)", "note": "C₅H₇O₂* + H₂ → Hacac + H*. ", "r²SCAN+rVV10": 0.98, "rev-vdW-DF2": 0.92, "optB88-vdW": 0.98, "HSE06-D3(BJ)": 0.95}, {"member": "amorphous Al₂O₃ with 7.2 OH per nm²", "note": "C₅H₇O₂* + H₂ → Hacac + H*. In r²SCAN+rVV10 its products lie 0.55 eV above that top, which can matter more to its rate. The layer is crowded, in that its weakest molecule gains 0.7 eV less than a lone one in r²SCAN+rVV10. Any one molecule's loss can relieve that, so a fast loss may only thin the layer.", "r²SCAN+rVV10": 1.63, "rev-vdW-DF2": 1.61, "optB88-vdW": 1.64, "HSE06-D3(BJ)": 1.57, "ωB97M-V": 1.61}, {"member": "amorphous HfO₂ with 6.7 OH per nm²", "note": "C₅H₇O₂* + H₂ → Hacac + H*. The path rises to its products with no saddle. Another proposed path, which might be lower, came to nothing in DFT. The layer is crowded, in that its weakest molecule gains 0.4 eV less than a lone one in r²SCAN+rVV10. Any one molecule's loss can relieve that, so a fast loss may only thin the layer."}, {"member": "amorphous Si₃N₄ with 4.3 NH₂ and 4.3 NH per nm²", "note": "C₅H₇O₂* + H₂ → Hacac + H*. A stretch of its way has no located saddle, and a higher one may lie there. The layer is crowded, in that its weakest molecule gains 0.3 eV less than a lone one in r²SCAN+rVV10. Any one molecule's loss can relieve that, so a fast loss may only thin the layer.", "r²SCAN+rVV10": 1.95, "rev-vdW-DF2": 1.89, "optB88-vdW": 1.98, "HSE06-D3(BJ)": 1.97, "ωB97M-V": 2.22}, {"member": "amorphous Ta₂O₅ with 4.7 OH per nm²", "note": "C₅H₇O₂* + H₂ → Hacac + H*. In r²SCAN+rVV10 its products lie 1.17 eV above that top, which can matter more to its rate. The layer is crowded, in that its weakest molecule gains 1.1 eV less than a lone one in r²SCAN+rVV10. Any one molecule's loss can relieve that, so a fast loss may only thin the layer.", "r²SCAN+rVV10": 1.03, "rev-vdW-DF2": 1.09, "optB88-vdW": 1.14, "HSE06-D3(BJ)": 0.99, "ωB97M-V": 1.2}, {"member": "amorphous TiO₂ with 4.1 OH per nm²", "note": "C₅H₇O₂* + H₂ → Hacac + H*. In r²SCAN+rVV10 its products lie 0.78 eV above that top, which can matter more to its rate. The layer is crowded, in that its weakest molecule gains 1.0 eV less than a lone one in r²SCAN+rVV10. Any one molecule's loss can relieve that, so a fast loss may only thin the layer.", "r²SCAN+rVV10": 1.5, "rev-vdW-DF2": 1.44, "optB88-vdW": 1.48, "HSE06-D3(BJ)": 1.43, "ωB97M-V": 1.68}, {"member": "bare C54-TiSi₂(001)", "note": "C₅H₇O₂* + H₂ → Hacac + H*. Its top is no saddle, but a structure on the way that stands in for one, so it's rough. An estimate of a top's vibrations is raised by 0.07 eV at 500 K, which is the median excess of the calculated ones in like losses. In r²SCAN+rVV10 its products lie 1.57 eV above that top, which can matter more to its rate.", "r²SCAN+rVV10": 0.9, "rev-vdW-DF2": 0.94, "optB88-vdW": 1.01}, {"member": "bare Co(0001)", "note": "C₅H₇O₂* + H₂ → Hacac + H*. Its cell is the wider one. The layer is crowded, in that its weakest molecule gains 0.7 eV less than a lone one in r²SCAN+rVV10. Any one molecule's loss can relieve that, so a fast loss may only thin the layer.", "r²SCAN+rVV10": 1.16, "rev-vdW-DF2": 1.03, "optB88-vdW": 1.12}, {"member": "bare Cu(111)", "note": "C₅H₇O₂* + H₂ → Hacac + H*. Its cell is the wider one. ", "r²SCAN+rVV10": 0.47, "rev-vdW-DF2": 0.52, "optB88-vdW": 0.58}, {"member": "bare Pt(111)", "note": "C₅H₇O₂* + H₂ → Hacac + H*. Its saddle is very loose, or another motion's. In r²SCAN+rVV10 its products lie 0.40 eV above that top, which can matter more to its rate. Its cell is the wider one. The layer is crowded, in that its weakest molecule gains 0.4 eV less than a lone one in r²SCAN+rVV10. Any one molecule's loss can relieve that, so a fast loss may only thin the layer.", "r²SCAN+rVV10": 0.26, "rev-vdW-DF2": 0.31, "optB88-vdW": 0.44}, {"member": "bare TiN(100)", "note": "C₅H₇O₂* + H₂ → Hacac + H*. In r²SCAN+rVV10 its products lie 1.25 eV above that top, which can matter more to its rate. Its cell is the wider one.", "r²SCAN+rVV10": 0.98, "rev-vdW-DF2": 1.19, "optB88-vdW": 1.18}, {"member": "bare W(110)", "note": "C₅H₇O₂* + H₂ → Hacac + H*. In r²SCAN+rVV10 its products lie 1.85 eV above that top, which can matter more to its rate. Its cell is the wider one. The layer is crowded, in that its weakest molecule gains 0.5 eV less than a lone one in r²SCAN+rVV10. Any one molecule's loss can relieve that, so a fast loss may only thin the layer.", "r²SCAN+rVV10": 0.43, "rev-vdW-DF2": 0.52, "optB88-vdW": 0.63}, {"member": "hydroxylated monoclinic ZrO₂(-111), with 4.5 bridging OH per nm²", "note": "C₅H₇O₂* + H₂ → Hacac + H*. In r²SCAN+rVV10 its products lie 0.55 eV above that top, which can matter more to its rate. The layer is crowded, in that its weakest molecule gains 0.6 eV less than a lone one in r²SCAN+rVV10. Any one molecule's loss can relieve that, so a fast loss may only thin the layer.", "r²SCAN+rVV10": 2.19, "rev-vdW-DF2": 2.16, "optB88-vdW": 2.2, "HSE06-D3(BJ)": 2.16, "ωB97M-V": 2.23}]}, {"quantity": "the fastest reaction's barrier from the bound molecule, in eV", "methods_and_checks": ["Each member is the first loss from one small, full layer, of a molecule from its better-held half (or of the nearest pairs, for a disulfide). A molecule's going back as it came is left out of the losses by heat. Which sorts were searched depends on what lies near those molecules, such as a proton of the face's, so a difference between members may be their packings' doing. A lower path, or another reaction altogether, may exist. Plane-wave PAW DFT on slabs in the DFT code. Learned potentials proposed the structures, r²SCAN+rVV10 converged them, and any other method is a single point on those. Energies have no zero-point terms. The fastest of the searched reactions is taken for each member, by transition-state theory at 250 °C and 10 Pa, so its sort can change along the series. No rate can exceed the gas's collisions with a site. A star marks what is bound to the surface, and an amorphous face is one small patch, whose sites may not be typical. A product can fall back until its by-product leaves, or until a further step uses it up, which is assumed to take a second. An H atom that splits off an arriving molecule on a metal is assumed not to return. This method's transition states missed our check against measurements: r²SCAN+rVV10 put 18 of 19, mostly of small molecules on silicon and metals, lower against the gas than experiments do, and was off by 0.38 eV on average (76% of their mean size, or 3.7 decades in a rate at 250 °C), and rev-vdW-DF2 by 0.30 eV (59%). A second check judged r²SCAN+rVV10's mean errors by pass marks that we fixed beforehand. Its measurements are mostly of small molecules, and its desorptions mostly of weakly bound ones, near 200 K. The 55 free-energy barriers to desorption from metals were 22% off, mostly too high, which passes, but is no better than guessing one value for all (rev-vdW-DF2 was 30% off, mostly too low, and misses). Without Au and Ag r²SCAN+rVV10's error is 32%, which would miss. The 31 on bare oxides and graphite were 18% off, which passes (rev-vdW-DF2 was 29% off, and misses). The 20 prefactors of desorption were 1.5 decades off, mostly too high, which only just passes, but is no better than guessing one value for all. The 16 free-energy barriers to a first reaction on metals were 26% off, mostly too low, which misses (rev-vdW-DF2 was 26% off, mostly too low, and misses). The 14 free-energy barriers to a layer's decomposition on metals were 51% off, mostly too high, which misses, and is no better than guessing one value for all (rev-vdW-DF2 was 50% off, and misses). The worst was four times too high, in a perfect layer that left its fragments no free site, and 3 more layers gave no value. The 10 chances that a precursor reacts at a collision were 4.2 decades off, too high in 8, which misses, and is no better than guessing one value for all (rev-vdW-DF2 was 4.0 decades off, too high in 8, and misses). About half of those references are our estimates from the dose that saturates a face, whereas the calculation is for its best site. The 12 chances that H₂ or CH₄ reacts at a collision with a metal were 1.6 decades off, too high in 12, which passes (rev-vdW-DF2 was 1.0 decades off, too high in 10, and passes). The 43 full layers' densities were 27% off, which misses. On metals the outcome was right for 42 of 43 molecules that react on heating, and 18 of 27 that leave whole, which misses. Another 5 of its slowest cases hadn't ended. No rate was checked for a precursor of Mo, Ru or Hf, on a native oxide, or for any precursor on a layer. These are calculated steps on ideal slabs, and no forecast of whether or where a film grows, even where the methods agree. A rule that we built on such steps called 22 of 50 published cases of selective deposition rightly (44%), where always saying “no selectivity” gets 25."], "members": [{"member": "Cu₂O(100) with 5.6 bridging OH per nm² (a model of copper's native oxide)", "note": "C₅H₇O₂* + H₂ → Hacac + H*. ", "r²SCAN+rVV10": 1.02, "rev-vdW-DF2": 0.97, "optB88-vdW": 1.04, "HSE06-D3(BJ)": 1.0}, {"member": "amorphous Al₂O₃ with 7.2 OH per nm²", "note": "C₅H₇O₂* + H₂ → Hacac + H*. In r²SCAN+rVV10 its products lie 0.55 eV above that top, which can matter more to its rate. The layer is crowded, in that its weakest molecule gains 0.7 eV less than a lone one in r²SCAN+rVV10. Any one molecule's loss can relieve that, so a fast loss may only thin the layer.", "r²SCAN+rVV10": 1.77, "rev-vdW-DF2": 1.75, "optB88-vdW": 1.82, "HSE06-D3(BJ)": 1.73, "ωB97M-V": 1.78}, {"member": "amorphous Si₃N₄ with 4.3 NH₂ and 4.3 NH per nm²", "note": "C₅H₇O₂* + H₂ → Hacac + H*. A stretch of its way has no located saddle, and a higher one may lie there. The layer is crowded, in that its weakest molecule gains 0.3 eV less than a lone one in r²SCAN+rVV10. Any one molecule's loss can relieve that, so a fast loss may only thin the layer.", "r²SCAN+rVV10": 2.02, "rev-vdW-DF2": 1.98, "optB88-vdW": 2.09, "HSE06-D3(BJ)": 2.06, "ωB97M-V": 2.31}, {"member": "amorphous Ta₂O₅ with 4.7 OH per nm²", "note": "C₅H₇O₂* + H₂ → Hacac + H*. In r²SCAN+rVV10 its products lie 1.17 eV above that top, which can matter more to its rate. The layer is crowded, in that its weakest molecule gains 1.1 eV less than a lone one in r²SCAN+rVV10. Any one molecule's loss can relieve that, so a fast loss may only thin the layer.", "r²SCAN+rVV10": 1.13, "rev-vdW-DF2": 1.19, "optB88-vdW": 1.27, "HSE06-D3(BJ)": 1.1, "ωB97M-V": 1.32}, {"member": "amorphous TiO₂ with 4.1 OH per nm²", "note": "C₅H₇O₂* + H₂ → Hacac + H*. In r²SCAN+rVV10 its products lie 0.78 eV above that top, which can matter more to its rate. The layer is crowded, in that its weakest molecule gains 1.0 eV less than a lone one in r²SCAN+rVV10. Any one molecule's loss can relieve that, so a fast loss may only thin the layer.", "r²SCAN+rVV10": 1.64, "rev-vdW-DF2": 1.56, "optB88-vdW": 1.65, "HSE06-D3(BJ)": 1.58, "ωB97M-V": 1.84}, {"member": "bare C54-TiSi₂(001)", "note": "C₅H₇O₂* + H₂ → Hacac + H*. Its top is no saddle, but a structure on the way that stands in for one, so it's rough. An estimate of a top's vibrations is raised by 0.07 eV at 500 K, which is the median excess of the calculated ones in like losses. In r²SCAN+rVV10 its products lie 1.57 eV above that top, which can matter more to its rate.", "r²SCAN+rVV10": 0.95, "rev-vdW-DF2": 1.01, "optB88-vdW": 1.1}, {"member": "bare Co(0001)", "note": "C₅H₇O₂* + H₂ → Hacac + H*. Its cell is the wider one. The layer is crowded, in that its weakest molecule gains 0.7 eV less than a lone one in r²SCAN+rVV10. Any one molecule's loss can relieve that, so a fast loss may only thin the layer.", "r²SCAN+rVV10": 1.25, "rev-vdW-DF2": 1.11, "optB88-vdW": 1.23}, {"member": "bare Pt(111)", "note": "C₅H₇O₂* + H₂ → Hacac + H*. Its saddle is very loose, or another motion's. In r²SCAN+rVV10 its products lie 0.40 eV above that top, which can matter more to its rate. Its cell is the wider one. The layer is crowded, in that its weakest molecule gains 0.4 eV less than a lone one in r²SCAN+rVV10. Any one molecule's loss can relieve that, so a fast loss may only thin the layer.", "r²SCAN+rVV10": 0.32, "rev-vdW-DF2": 0.38, "optB88-vdW": 0.54}, {"member": "bare TiN(100)", "note": "C₅H₇O₂* + H₂ → Hacac + H*. In r²SCAN+rVV10 its products lie 1.25 eV above that top, which can matter more to its rate. Its cell is the wider one.", "r²SCAN+rVV10": 1.22, "rev-vdW-DF2": 1.36, "optB88-vdW": 1.38}, {"member": "bare W(110)", "note": "C₅H₇O₂* + H₂ → Hacac + H*. In r²SCAN+rVV10 its products lie 1.85 eV above that top, which can matter more to its rate. Its cell is the wider one. The layer is crowded, in that its weakest molecule gains 0.5 eV less than a lone one in r²SCAN+rVV10. Any one molecule's loss can relieve that, so a fast loss may only thin the layer.", "r²SCAN+rVV10": 0.48, "rev-vdW-DF2": 0.57, "optB88-vdW": 0.7}, {"member": "hydroxylated monoclinic ZrO₂(-111), with 4.5 bridging OH per nm²", "note": "C₅H₇O₂* + H₂ → Hacac + H*. In r²SCAN+rVV10 its products lie 0.55 eV above that top, which can matter more to its rate. The layer is crowded, in that its weakest molecule gains 0.6 eV less than a lone one in r²SCAN+rVV10. Any one molecule's loss can relieve that, so a fast loss may only thin the layer.", "r²SCAN+rVV10": 2.27, "rev-vdW-DF2": 2.21, "optB88-vdW": 2.29, "HSE06-D3(BJ)": 2.2, "ωB97M-V": 2.33}]}, {"quantity": "the fastest reaction's effective free-energy barrier G at 250 °C and 10 Pa, in eV, such that its rate for a site is (kT/h) exp(−G/kT)", "methods_and_checks": ["Each member is the first loss from one small, full layer, of a molecule from its better-held half (or of the nearest pairs, for a disulfide). A molecule's going back as it came is left out of the losses by heat. Which sorts were searched depends on what lies near those molecules, such as a proton of the face's, so a difference between members may be their packings' doing. A lower path, or another reaction altogether, may exist. Plane-wave PAW DFT on slabs in the DFT code. Learned potentials proposed the structures, r²SCAN+rVV10 converged them, and any other method is a single point on those. Energies have no zero-point terms. The fastest of the searched reactions is taken for each member, by transition-state theory at 250 °C and 10 Pa, so its sort can change along the series. No rate can exceed the gas's collisions with a site. A star marks what is bound to the surface, and an amorphous face is one small patch, whose sites may not be typical. A product can fall back until its by-product leaves, or until a further step uses it up, which is assumed to take a second. An H atom that splits off an arriving molecule on a metal is assumed not to return. This method's transition states missed our check against measurements: r²SCAN+rVV10 put 18 of 19, mostly of small molecules on silicon and metals, lower against the gas than experiments do, and was off by 0.38 eV on average (76% of their mean size, or 3.7 decades in a rate at 250 °C), and rev-vdW-DF2 by 0.30 eV (59%). A second check judged r²SCAN+rVV10's mean errors by pass marks that we fixed beforehand. Its measurements are mostly of small molecules, and its desorptions mostly of weakly bound ones, near 200 K. The 55 free-energy barriers to desorption from metals were 22% off, mostly too high, which passes, but is no better than guessing one value for all (rev-vdW-DF2 was 30% off, mostly too low, and misses). Without Au and Ag r²SCAN+rVV10's error is 32%, which would miss. The 31 on bare oxides and graphite were 18% off, which passes (rev-vdW-DF2 was 29% off, and misses). The 20 prefactors of desorption were 1.5 decades off, mostly too high, which only just passes, but is no better than guessing one value for all. The 16 free-energy barriers to a first reaction on metals were 26% off, mostly too low, which misses (rev-vdW-DF2 was 26% off, mostly too low, and misses). The 14 free-energy barriers to a layer's decomposition on metals were 51% off, mostly too high, which misses, and is no better than guessing one value for all (rev-vdW-DF2 was 50% off, and misses). The worst was four times too high, in a perfect layer that left its fragments no free site, and 3 more layers gave no value. The 10 chances that a precursor reacts at a collision were 4.2 decades off, too high in 8, which misses, and is no better than guessing one value for all (rev-vdW-DF2 was 4.0 decades off, too high in 8, and misses). About half of those references are our estimates from the dose that saturates a face, whereas the calculation is for its best site. The 12 chances that H₂ or CH₄ reacts at a collision with a metal were 1.6 decades off, too high in 12, which passes (rev-vdW-DF2 was 1.0 decades off, too high in 10, and passes). The 43 full layers' densities were 27% off, which misses. On metals the outcome was right for 42 of 43 molecules that react on heating, and 18 of 27 that leave whole, which misses. Another 5 of its slowest cases hadn't ended. No rate was checked for a precursor of Mo, Ru or Hf, on a native oxide, or for any precursor on a layer. These are calculated steps on ideal slabs, and no forecast of whether or where a film grows, even where the methods agree. A rule that we built on such steps called 22 of 50 published cases of selective deposition rightly (44%), where always saying “no selectivity” gets 25."], "members": [{"member": "Cu₂O(100) with 5.6 bridging OH per nm² (a model of copper's native oxide)", "note": "C₅H₇O₂* + H₂ → Hacac + H*. In r²SCAN+rVV10 that rate is 10^-6.9 s⁻¹.", "r²SCAN+rVV10": 2.07, "rev-vdW-DF2": 2.01, "optB88-vdW": 2.06, "HSE06-D3(BJ)": 2.03}, {"member": "amorphous Al₂O₃ with 7.2 OH per nm²", "note": "C₅H₇O₂* + H₂ → Hacac + H*. In r²SCAN+rVV10 its products lie 0.55 eV above that top, which can matter more to its rate. In r²SCAN+rVV10 that rate is 10^-14.4 s⁻¹. The layer is crowded, in that its weakest molecule gains 0.7 eV less than a lone one in r²SCAN+rVV10. Any one molecule's loss can relieve that, so a fast loss may only thin the layer.", "r²SCAN+rVV10": 2.84, "rev-vdW-DF2": 2.83, "optB88-vdW": 2.86, "HSE06-D3(BJ)": 2.79, "ωB97M-V": 2.84}, {"member": "amorphous HfO₂ with 6.7 OH per nm²", "note": "C₅H₇O₂* + H₂ → Hacac + H*. The path rises to its products with no saddle. Another proposed path, which might be lower, came to nothing in DFT. In r²SCAN+rVV10 that rate is 10^-15.7 s⁻¹. The layer is crowded, in that its weakest molecule gains 0.4 eV less than a lone one in r²SCAN+rVV10. Any one molecule's loss can relieve that, so a fast loss may only thin the layer.", "r²SCAN+rVV10": 2.99, "rev-vdW-DF2": 2.63, "optB88-vdW": 2.99, "HSE06-D3(BJ)": 2.78, "ωB97M-V": 3.11}, {"member": "amorphous Si₃N₄ with 4.3 NH₂ and 4.3 NH per nm²", "note": "C₅H₇O₂* + H₂ → Hacac + H*. A stretch of its way has no located saddle, and a higher one may lie there. In r²SCAN+rVV10 that rate is 10^-16.5 s⁻¹. The layer is crowded, in that its weakest molecule gains 0.3 eV less than a lone one in r²SCAN+rVV10. Any one molecule's loss can relieve that, so a fast loss may only thin the layer.", "r²SCAN+rVV10": 3.07, "rev-vdW-DF2": 3.01, "optB88-vdW": 3.1, "HSE06-D3(BJ)": 3.09, "ωB97M-V": 3.34}, {"member": "amorphous Ta₂O₅ with 4.7 OH per nm²", "note": "C₅H₇O₂* + H₂ → Hacac + H*. In r²SCAN+rVV10 its products lie 1.17 eV above that top, which can matter more to its rate. In r²SCAN+rVV10 that rate is 10^-12.3 s⁻¹. The layer is crowded, in that its weakest molecule gains 1.1 eV less than a lone one in r²SCAN+rVV10. Any one molecule's loss can relieve that, so a fast loss may only thin the layer.", "r²SCAN+rVV10": 2.63, "rev-vdW-DF2": 2.38, "optB88-vdW": 2.76, "HSE06-D3(BJ)": 2.45, "ωB97M-V": 2.69}, {"member": "amorphous TiO₂ with 4.1 OH per nm²", "note": "C₅H₇O₂* + H₂ → Hacac + H*. In r²SCAN+rVV10 its products lie 0.78 eV above that top, which can matter more to its rate. In r²SCAN+rVV10 that rate is 10^-14.1 s⁻¹. The layer is crowded, in that its weakest molecule gains 1.0 eV less than a lone one in r²SCAN+rVV10. Any one molecule's loss can relieve that, so a fast loss may only thin the layer.", "r²SCAN+rVV10": 2.82, "rev-vdW-DF2": 2.64, "optB88-vdW": 2.9, "HSE06-D3(BJ)": 2.65, "ωB97M-V": 2.77}, {"member": "bare C54-TiSi₂(001)", "note": "C₅H₇O₂* + H₂ → Hacac + H*. Its top is no saddle, but a structure on the way that stands in for one, so it's rough. An estimate of a top's vibrations is raised by 0.07 eV at 500 K, which is the median excess of the calculated ones in like losses. In r²SCAN+rVV10 its products lie 1.57 eV above that top, which can matter more to its rate. In r²SCAN+rVV10 that rate is 10^-16.2 s⁻¹.", "r²SCAN+rVV10": 3.03, "rev-vdW-DF2": 2.96, "optB88-vdW": 3.29}, {"member": "bare Co(0001)", "note": "C₅H₇O₂* + H₂ → Hacac + H*. In r²SCAN+rVV10 that rate is 10^-8.3 s⁻¹. Its cell is the wider one. The layer is crowded, in that its weakest molecule gains 0.7 eV less than a lone one in r²SCAN+rVV10. Any one molecule's loss can relieve that, so a fast loss may only thin the layer.", "r²SCAN+rVV10": 2.22, "rev-vdW-DF2": 2.08, "optB88-vdW": 2.18}, {"member": "bare Cu(111)", "note": "C₅H₇O₂* + H₂ → Hacac + H*. In r²SCAN+rVV10 that rate is 10^-2.0 s⁻¹. Its cell is the wider one. ", "r²SCAN+rVV10": 1.57, "rev-vdW-DF2": 1.61, "optB88-vdW": 1.67}, {"member": "bare Pt(111)", "note": "C₅H₇O₂* + H₂ → Hacac + H*. Its saddle is very loose, or another motion's. In r²SCAN+rVV10 its products lie 0.40 eV above that top, which can matter more to its rate. In r²SCAN+rVV10 that rate is 10^0.3 s⁻¹. Its cell is the wider one. The layer is crowded, in that its weakest molecule gains 0.4 eV less than a lone one in r²SCAN+rVV10. Any one molecule's loss can relieve that, so a fast loss may only thin the layer.", "r²SCAN+rVV10": 1.32, "rev-vdW-DF2": 1.37, "optB88-vdW": 1.5}, {"member": "bare TiN(100)", "note": "C₅H₇O₂* + H₂ → Hacac + H*. In r²SCAN+rVV10 its products lie 1.25 eV above that top, which can matter more to its rate. In r²SCAN+rVV10 that rate is 10^-12.6 s⁻¹. Its cell is the wider one.", "r²SCAN+rVV10": 2.66, "rev-vdW-DF2": 2.42, "optB88-vdW": 2.68}, {"member": "bare W(110)", "note": "C₅H₇O₂* + H₂ → Hacac + H*. In r²SCAN+rVV10 its products lie 1.85 eV above that top, which can matter more to its rate. In r²SCAN+rVV10 that rate is 10^-14.3 s⁻¹. Its cell is the wider one. The layer is crowded, in that its weakest molecule gains 0.5 eV less than a lone one in r²SCAN+rVV10. Any one molecule's loss can relieve that, so a fast loss may only thin the layer.", "r²SCAN+rVV10": 2.84, "rev-vdW-DF2": 2.49, "optB88-vdW": 2.55}, {"member": "hydroxylated monoclinic ZrO₂(-111), with 4.5 bridging OH per nm²", "note": "C₅H₇O₂* + H₂ → Hacac + H*. In r²SCAN+rVV10 its products lie 0.55 eV above that top, which can matter more to its rate. In r²SCAN+rVV10 that rate is 10^-19.1 s⁻¹. The layer is crowded, in that its weakest molecule gains 0.6 eV less than a lone one in r²SCAN+rVV10. Any one molecule's loss can relieve that, so a fast loss may only thin the layer.", "r²SCAN+rVV10": 3.33, "rev-vdW-DF2": 3.29, "optB88-vdW": 3.37, "HSE06-D3(BJ)": 3.29, "ωB97M-V": 3.39}]}]}